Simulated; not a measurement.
{"title": "Co-reactant's ligand exchange, on amorphous SiO₂ with 4.1 OH per nm²: first Si(nPr)(OMe)₃ binds at O–H and loses OMe as MeOH; and in this step H₂O replaces the grafted group's OMe with OH, releasing MeOH", "sort": "co-reactant's ligand exchange", "process": "Steps of this sort occur in a co-reactant's half-cycle of atomic layer deposition. These molecules and this surface are one of many combinations that were calculated for comparison, and need not be a working process.", "equation": "O–Si(nPr)(OMe)₂* + H₂O → O–Si(nPr)(OH)(OMe)* + MeOH", "notation": "A star marks what is bound to the surface. The atoms before a grafted atom count the surface's hydrogens that its ligands have taken, and it may be bonded to more. nPr is propyl and OMe is methoxo.", "surface": "amorphous SiO₂ with 4.1 OH per nm², carrying the product of O–H* + Si(nPr)(OMe)₃ → O–Si(nPr)(OMe)₂* + MeOH. Its Si atom is bonded to one O of the face's own", "molecules": ["Si(nPr)(OMe)₃, trimethoxy(propyl)silane", "H₂O, water", "MeOH, methanol"], "series": [{"series": "on several surfaces: first Si(nPr)(OMe)₃ binds at X–H and loses OMe as MeOH; and in this step H₂O replaces the grafted group's OMe with OH, releasing MeOH", "what_changes": "the surface", "here": "amorphous SiO₂ with 4.1 OH per nm²"}, {"series": "on amorphous SiO₂ with 4.1 OH per nm²: first Si(nPr)L₃ binds at O–H and loses L as HL; and in this step H₂O replaces the grafted group's L with OH, releasing HL", "what_changes": "the ligand L", "here": "OMe"}, {"series": "on amorphous SiO₂ with 4.1 OH per nm²: first a precursor of Si binds at O–H and loses OMe as MeOH; and in this step H₂O replaces the grafted group's OMe with OH, releasing MeOH", "what_changes": "the rest of the precursor", "here": "Si(nPr)(OMe)₃"}], "method": {"slab": "The slab was cut from a glass that the learned potential PET-MAD-S 1.6 quenched from the melt, and that r²SCAN+rVV10 relaxed to zero stress. Its lower part is held, and the cut bonds there are capped with H or OH. That potential chose which silanols to condense, and annealed the top, and r²SCAN+rVV10 then chose among several forms. This is one patch of 1.5 nm² of one glass, whose sites differ from each other and from other patches'. It has strained small rings, and hollows about 5 Å deep. For this record DFT relaxed all but the 34 held atoms of the slab's 121 (Si₃₀C₅H₂₄O₆₂), in a periodic cell of 12.05 by 12.04 Å at 91° (1.45 nm²) that is 27.5 Å high.", "dft": "Plane-wave PAW DFT in our DFT code, with a cutoff of 540 eV (around which the plane waves fade out), the Γ point alone, Gaussian smearing of 0.01 eV and a dipole correction. Each gas is one molecule in a box, at the same cutoff. Structures were converged on r²SCAN+rVV10's own forces, to 0.03 eV/Å unless a doubt says otherwise, by our optimiser, in which a learned potential only chooses the next point. Each energy is then a single point with a search for lower electronic states, magnetic ones included. The values in HSE06-D3(BJ), rev-vdW-DF2, RPBE and ωB97M-V are such single points on r²SCAN+rVV10's structures, and not those methods' own minima or saddles. RPBE has no dispersion term, so can put a state that dispersion binds, as it does a large adsorbed molecule, far too high.", "search": "Paths were searched with the potential PET-MAD (PET-MAD-S 1.6, learned from r²SCAN without spin), with D3(BJ) added. From 3 choices of reacting atoms it relaxed 278 poses with the bonds half made, tried to climb from 35 of them to saddles, and drove the bonds from 20 other starts, and found 54 paths, repeats included. The choices were of these sorts: at the grafted Si, with the molecule's hydrogen going straight to the OMe; at the grafted Si, with the molecule's proton passed on by an OH bonded to one Si. A second learned potential made 179 further searches for saddles and relaxed 200 poses of the adsorbed gas. 4 of the lowest paths were then tried in DFT. The record gives one that runs downhill from the gas if there is one, and otherwise the lowest, preferring those without side reactions. Each saddle has a negative curvature in DFT, and was followed down on both sides. A lower path, or another reaction altogether, may exist. Any barrier between the gas and the path's start wasn't searched for in DFT.", "clusters": "A value “on a cluster” is the slab's in ωB97M-V, plus the named method's less ωB97M-V's on C2H14O5Si2, which is cut from each structure around the reacting atoms, with H on its 6 cut bonds. A gas is its own cluster. Those runs are our DFT code's, all-electron and scalar-relativistic, with the functionals in x2c-TZVPPall with added diffuse functions, and with no counterpoise correction. CCSD(T) is on restricted Hartree–Fock orbitals, with a frozen core and frozen natural orbitals, in x2c-TZVPPall, and MP2 adds the step to x2c-QZVPPall with diffuse functions, without extrapolating. Whatever the cluster leaves out, such as most of a molecule's binding by dispersion, stays the hybrid's. As a test of the cut, the change from r²SCAN+rVV10 to ωB97M-V in the barrier differs by 0.05 eV between cluster and slab, or 5% of that value.", "zero_point_terms": "They are harmonic, from the vibrations of 17 atoms at and around the reacting bonds, with all the others held. Each is for r²SCAN+rVV10's own states, and needn't suit a method whose value is between others.", "warnings": "The optimiser's points go through the program's interface for dynamics, which can warn of a trajectory's energy whenever the search jumps to an unrelated structure. A real change of electronic state at a given structure shows against its single point, and is then listed as a doubt."}, "known_errors": ["This sort of step missed our check against measurements. Against 4 measured apparent activation energies, of silanes with silica's OH and of water with Al–CH₃, with zero-point terms added, r²SCAN+rVV10 was off by 0.27 eV on average (31% of their mean size), and too low in 2. On the same structures the error was 0.26 eV (30%) in HSE06-D3(BJ), 0.28 eV (33%) in rev-vdW-DF2, 0.48 eV (56%) in RPBE. Of 5 differences over 0.3 eV between those cases, r²SCAN+rVV10 had the right sign in 3, and was off by 0.45 eV (55%) on average. One reference was measured in supercritical CO₂, and one is our slope through two measured rates. No barrier of a metal precursor, or on a nitride, was checked. As a rough test of energies, one molecule's ligand exchanges in r²SCAN+rVV10 released this share of a whole cycle's measured heat, which includes the film's condensation: 72% for Al₂O₃.", "In 97 random steps of this kind, searched with one potential, a second search with twice the tries found a path more than 0.1 eV lower, or one with no barrier, in 16, where barriers averaged 0.9 eV. Three slower ones hadn't ended, and neither search can find a mechanism that wasn't among its routes.", "On our structures, mostly of non-metals, VASP's single points repeated 133 of r²SCAN+rVV10's barriers to 0.008 eV on average (1% of their mean size), and 159 reaction energies to 0.012 eV (1%). A finer k-mesh moved such values by under 0.01 eV on average (under 1%), and by 0.17 eV at most.", "Energies are electronic ones, extrapolated to no smearing, with no zero-point, thermal or entropy terms and no spin–orbit coupling. They hold for this slab and coverage, and the slab's size wasn't varied for this case."], "reacting_bonds": {"site_and_mechanism": "at the grafted Si, with the molecule's proton passed on by an OH bonded to one Si", "bonds_to_form": ["Si101–O122", "H123–O99", "H100–O118"], "bonds_to_break": ["O122–H123", "O99–H100", "Si101–O118"]}, "outcome": "One saddle was found on the path.", "values": [{"quantity": "barrier", "definition": "The energy of the saddle less that of the path's start.", "eV": {"r²SCAN+rVV10": 0.98, "CCSD(T) on a cluster": 1.12, "HSE06-D3(BJ)": 1.04, "rev-vdW-DF2": 0.99, "RPBE": 1.29, "ωB97M-V": 1.08}, "agreement": "The slab's 4 methods with dispersion span 0.10 eV, or 10% of r²SCAN+rVV10's value.", "zero_point_term_to_add_eV": {"r²SCAN+rVV10": -0.07}}, {"quantity": "saddle's energy from the gas", "definition": "The energy of the saddle less that of the reactants apart. It's negative where the saddle lies below the gas's level.", "eV": {"r²SCAN+rVV10": 0.57, "CCSD(T) on a cluster": 0.79, "HSE06-D3(BJ)": 0.7, "rev-vdW-DF2": 0.67, "RPBE": 1.34, "ωB97M-V": 0.75}, "agreement": "The slab's 4 methods with dispersion agree on the sign, and span 0.18 eV, or 32% of r²SCAN+rVV10's value. RPBE, without dispersion, has the same sign as r²SCAN+rVV10.", "zero_point_term_to_add_eV": {"r²SCAN+rVV10": 0.04}}, {"quantity": "reverse barrier", "definition": "The energy of the saddle less that of the path's end.", "eV": {"r²SCAN+rVV10": 0.78, "CCSD(T) on a cluster": 0.93, "HSE06-D3(BJ)": 0.89, "rev-vdW-DF2": 0.79, "RPBE": 1.18, "ωB97M-V": 0.9}, "agreement": "The slab's 4 methods with dispersion span 0.12 eV, or 15% of r²SCAN+rVV10's value.", "zero_point_term_to_add_eV": {"r²SCAN+rVV10": -0.06}}, {"quantity": "largest rise", "definition": "Each method's own largest rise from one state to a later one, between the reactants and the products, among the states that it calculated. In r²SCAN+rVV10 it's from the path's start to the saddle.", "eV": {"r²SCAN+rVV10": 0.98, "CCSD(T) on a cluster": 1.12, "HSE06-D3(BJ)": 1.04, "rev-vdW-DF2": 0.99, "RPBE": 1.34, "ωB97M-V": 1.08}, "agreement": "The slab's 4 methods with dispersion span 0.10 eV, or 10% of r²SCAN+rVV10's value.", "zero_point_term_to_add_eV": {"r²SCAN+rVV10": -0.07}}, {"quantity": "adsorption energy", "definition": "The energy of the path's start less that of the reactants apart. It's negative where the gas binds, before it reacts. Only places near the reacting sites were searched.", "eV": {"r²SCAN+rVV10": -0.41, "CCSD(T) on a cluster": -0.33, "HSE06-D3(BJ)": -0.34, "rev-vdW-DF2": -0.32, "RPBE": 0.06, "ωB97M-V": -0.33}, "agreement": "The slab's 4 methods with dispersion agree on the sign, and span 0.09 eV, or 22% of r²SCAN+rVV10's value. RPBE, without dispersion, has the opposite sign to r²SCAN+rVV10.", "zero_point_term_to_add_eV": {"r²SCAN+rVV10": 0.11}}, {"quantity": "reaction energy", "definition": "The energy of the products apart less that of the reactants apart. It's negative where the step releases energy. The surface after was relaxed from this path's end, and may not be in its lowest form.", "eV": {"r²SCAN+rVV10": 0.12, "CCSD(T) on a cluster": 0.18, "HSE06-D3(BJ)": 0.14, "rev-vdW-DF2": 0.17, "RPBE": 0.08, "ωB97M-V": 0.16}, "agreement": "The slab's 4 methods with dispersion agree on the sign, and span 0.05 eV, or 42% of r²SCAN+rVV10's value. RPBE, without dispersion, has the same sign as r²SCAN+rVV10.", "zero_point_term_to_add_eV": {"r²SCAN+rVV10": 0.05}}, {"quantity": "reaction energy to the lowest product found", "definition": "The same equation's energy, to the lowest product of a separate search over sites and conformers, which a learned potential proposed and DFT relaxed. No path to that product was calculated. This case's series take this value. Its route or site, before it relaxed: at the grafted Si, with the molecule's hydrogen going straight to the OMe. In it Si101 is bonded to O118, O92, O122 and C104; O122 is bonded to H124 and Si101. It's the lower of the two in r²SCAN+rVV10, but in RPBE the product of the plain reaction energy lies lower.", "eV": {"r²SCAN+rVV10": 0.06, "HSE06-D3(BJ)": 0.1, "rev-vdW-DF2": 0.13, "RPBE": 0.17, "ωB97M-V": 0.09}, "agreement": "The slab's 4 methods with dispersion agree on the sign, and span 0.07 eV. RPBE, without dispersion, has the same sign as r²SCAN+rVV10."}, {"quantity": "reaction energy before anything leaves", "definition": "The energy of the path's end less that of the reactants apart.", "eV": {"r²SCAN+rVV10": -0.21, "CCSD(T) on a cluster": -0.14, "HSE06-D3(BJ)": -0.19, "rev-vdW-DF2": -0.12, "RPBE": 0.16, "ωB97M-V": -0.15}, "agreement": "The slab's 4 methods with dispersion agree on the sign, and span 0.09 eV, or 43% of r²SCAN+rVV10's value. RPBE, without dispersion, has the opposite sign to r²SCAN+rVV10.", "zero_point_term_to_add_eV": {"r²SCAN+rVV10": 0.11}}, {"quantity": "desorption energy of what leaves", "definition": "The energy of the products apart less that of the path's end. It includes the surface's relaxation afterwards, and no barrier to it was searched for.", "eV": {"r²SCAN+rVV10": 0.33, "CCSD(T) on a cluster": 0.32, "HSE06-D3(BJ)": 0.33, "rev-vdW-DF2": 0.29, "RPBE": -0.09, "ωB97M-V": 0.31}, "agreement": "The slab's 4 methods with dispersion agree on the sign, and span 0.04 eV, or 12% of r²SCAN+rVV10's value. RPBE, without dispersion, has the opposite sign to r²SCAN+rVV10.", "zero_point_term_to_add_eV": {"r²SCAN+rVV10": -0.05}}], "rate_constants": {"about": "log₁₀ of rates in s⁻¹ over one saddle at one site, by harmonic transition-state theory. Each takes its method's energies, and r²SCAN+rVV10's quantum vibrations of the atoms that the zero-point terms cover, with those under 50 cm⁻¹ raised to that. The spread is that of the methods with dispersion. It isn't the whole error, since tunnelling, other paths, anharmonic motion and the other atoms' entropy are left out. None is given where a barrier is too low for the theory, or from a molecule that the method binds by under 3kT. They haven't been checked against measurements, and aren't rates of growth or etching.", "tables": [{"of": "From the gas over the saddle. It's for a free site and an ideal gas at 1 Torr, and holds while adsorbed molecules mostly desorb again. None is given where they would mostly fill the site.", "rates": [{"celsius": 100, "log10_per_second": {"r²SCAN+rVV10": -6.5, "CCSD(T) on a cluster": -9.4, "HSE06-D3(BJ)": -8.2, "rev-vdW-DF2": -7.8, "RPBE": -16.9, "ωB97M-V": -8.8}, "spread_in_decades": 2.9}, {"celsius": 200, "log10_per_second": {"r²SCAN+rVV10": -4.9, "CCSD(T) on a cluster": -7.2, "HSE06-D3(BJ)": -6.3, "rev-vdW-DF2": -5.9, "RPBE": -13.1, "ωB97M-V": -6.7}, "spread_in_decades": 2.3}, {"celsius": 300, "log10_per_second": {"r²SCAN+rVV10": -3.8, "CCSD(T) on a cluster": -5.7, "HSE06-D3(BJ)": -5.0, "rev-vdW-DF2": -4.7, "RPBE": -10.6, "ωB97M-V": -5.4}, "spread_in_decades": 1.9}, {"celsius": 400, "log10_per_second": {"r²SCAN+rVV10": -3.1, "CCSD(T) on a cluster": -4.7, "HSE06-D3(BJ)": -4.0, "rev-vdW-DF2": -3.8, "RPBE": -8.8, "ωB97M-V": -4.4}, "spread_in_decades": 1.6}]}, {"of": "From the path's start over the saddle. The molecule can desorb instead, so this doesn't rank gases by how readily they react.", "rates": [{"celsius": 100, "log10_per_second": {"r²SCAN+rVV10": -0.4, "CCSD(T) on a cluster": -2.3, "HSE06-D3(BJ)": -1.2, "rev-vdW-DF2": -0.5, "RPBE": null, "ωB97M-V": -1.7}, "spread_in_decades": 1.9}, {"celsius": 200, "log10_per_second": {"r²SCAN+rVV10": 2.2, "CCSD(T) on a cluster": 0.6, "HSE06-D3(BJ)": 1.5, "rev-vdW-DF2": 2.0, "RPBE": null, "ωB97M-V": 1.1}, "spread_in_decades": 1.6}, {"celsius": 300, "log10_per_second": {"r²SCAN+rVV10": 3.8, "CCSD(T) on a cluster": 2.5, "HSE06-D3(BJ)": 3.2, "rev-vdW-DF2": 3.7, "RPBE": null, "ωB97M-V": 2.9}, "spread_in_decades": 1.3}, {"celsius": 400, "log10_per_second": {"r²SCAN+rVV10": 4.9, "CCSD(T) on a cluster": 3.8, "HSE06-D3(BJ)": 4.4, "rev-vdW-DF2": 4.8, "RPBE": null, "ωB97M-V": 4.2}, "spread_in_decades": 1.1}]}, {"of": "Backwards from the path's end over the saddle. The molecule can desorb instead, so this doesn't rank gases by how readily they react.", "rates": [{"celsius": 100, "log10_per_second": {"r²SCAN+rVV10": 1.7, "CCSD(T) on a cluster": -0.4, "HSE06-D3(BJ)": 0.1, "rev-vdW-DF2": 1.5, "RPBE": null, "ωB97M-V": 0.0}, "spread_in_decades": 2.1}, {"celsius": 200, "log10_per_second": {"r²SCAN+rVV10": 3.6, "CCSD(T) on a cluster": 2.0, "HSE06-D3(BJ)": 2.4, "rev-vdW-DF2": 3.5, "RPBE": null, "ωB97M-V": 2.3}, "spread_in_decades": 1.6}, {"celsius": 300, "log10_per_second": {"r²SCAN+rVV10": 4.9, "CCSD(T) on a cluster": 3.6, "HSE06-D3(BJ)": 3.9, "rev-vdW-DF2": 4.8, "RPBE": null, "ωB97M-V": 3.8}, "spread_in_decades": 1.3}, {"celsius": 400, "log10_per_second": {"r²SCAN+rVV10": 5.8, "CCSD(T) on a cluster": 4.6, "HSE06-D3(BJ)": 4.9, "rev-vdW-DF2": 5.7, "RPBE": null, "ωB97M-V": 4.9}, "spread_in_decades": 1.2}]}]}, "states": {"about": "All of these are r²SCAN+rVV10's, unless a key names another method. An atom's number is its place in the cell, and a bonded neighbour is any atom within about 1.3 times the sum of the covalent radii, which at a saddle can be a mere contact. Energies count from the surface before the step, with any arriving gas far away. An imaginary wavenumber is from DFT's curvature along a direction that the optimiser's model gave, so its size is a lower limit. Stiff vibrations are the harmonic ones above 1300 cm⁻¹, of the atoms around the reacting bonds alone. A slab's gap and edges are those of the whole thin slab at its k-points, surface states and underside included, so they aren't the material's own. Where a molecule has no bound empty level, its LUMO is a state of its box. The dipole is the whole cell's, and is positive where its positive end is on top.", "in_order": [{"state": "the surface before the step", "is": "a minimum", "lengths_Å": {"H100–O118": 1.66, "O99–H100": 0.99, "Si101–O118": 1.66}, "bonded_neighbours_Å": {"O99": "H100 0.99, Si79 1.61", "H100": "O99 0.99", "Si101": "O113 1.62, O92 1.64, O118 1.66, C104 1.84", "O118": "C117 1.44, Si101 1.66"}, "bader_charges_e": {"O99": -1.51, "H100": 0.67, "Si101": 3.23, "O118": -1.41}, "gap_eV": {"r²SCAN+rVV10": 5.5, "HSE06-D3(BJ)": 6.52}, "band_edges_from_the_vacuum_eV": {"r²SCAN+rVV10": {"highest_filled": -7.43, "lowest_empty": -1.93}, "HSE06-D3(BJ)": {"highest_filled": -8.23, "lowest_empty": -1.71}}, "dipole_e_Å": -0.51}, {"state": "the arriving gas", "is": "a molecule of H₂O", "lengths_Å": {"O122–H123": 0.96}, "stiff_vibrations_per_cm": [1642, 3811, 3913], "bonded_neighbours_Å": {"O122": "H123 0.96, H124 0.96", "H123": "O122 0.96"}, "bader_charges_e": {"O122": -1.13, "H123": 0.57}, "homo_lumo_gap_eV": {"r²SCAN+rVV10": 7.22, "HSE06-D3(BJ)": 7.97}}, {"state": "the path's start", "is": "a minimum", "energy_eV": -0.41, "lengths_Å": {"Si101–O122": 4.4, "H123–O99": 1.83, "H100–O118": 1.71, "O122–H123": 0.98, "O99–H100": 0.99, "Si101–O118": 1.67}, "bonded_neighbours_Å": {"O99": "H100 0.99, Si79 1.62", "H100": "O99 0.99", "Si101": "O113 1.62, O92 1.62, O118 1.67, C104 1.85", "O118": "C117 1.44, Si101 1.67", "O122": "H124 0.97, H123 0.98", "H123": "O122 0.98"}, "bader_charges_e": {"O99": -1.5, "H100": 0.66, "Si101": 3.23, "O118": -1.4, "O122": -1.19, "H123": 0.62, "sum over the atoms from the gas": 0.02}, "gap_eV": {"r²SCAN+rVV10": 5.62, "HSE06-D3(BJ)": 6.61}, "dipole_e_Å": -0.29}, {"state": "the saddle", "is": "a saddle", "energy_eV": 0.57, "lengths_Å": {"Si101–O122": 1.85, "H123–O99": 1.16, "H100–O118": 1.03, "O122–H123": 1.24, "O99–H100": 1.47, "Si101–O118": 1.82}, "angles_deg": {"H123–O122–Si101": 122, "O118–Si101–O122": 79, "O122–H123–O99": 159, "H100–O99–H123": 76, "O99–H100–O118": 163, "Si101–O118–H100": 118}, "imaginary_wavenumber_per_cm": 375, "bonded_neighbours_Å": {"O99": "H123 1.16, Si79 1.60", "H100": "O118 1.03", "Si101": "O92 1.67, O113 1.69, O118 1.82, O122 1.85, C104 1.87", "O118": "H100 1.03, C117 1.45, Si101 1.82", "O122": "H124 0.97, H123 1.24, Si101 1.85", "H123": "O99 1.16, O122 1.24"}, "bader_charges_e": {"O99": -1.53, "H100": 0.67, "Si101": 3.24, "O118": -1.33, "O122": -1.38, "H123": 0.66}, "gap_eV": {"r²SCAN+rVV10": 4.57, "HSE06-D3(BJ)": 5.57}, "dipole_e_Å": -0.3}, {"state": "the path's end", "is": "a minimum", "energy_eV": -0.21, "lengths_Å": {"Si101–O122": 1.65, "H123–O99": 0.99, "H100–O118": 0.97, "O122–H123": 1.62, "O99–H100": 1.9, "Si101–O118": 3.79}, "bonded_neighbours_Å": {"O99": "H123 0.99, Si79 1.60", "H100": "O118 0.97", "Si101": "O113 1.63, O92 1.65, O122 1.65, C104 1.84", "O118": "H100 0.97, C117 1.42", "O122": "H124 0.97, Si101 1.65", "H123": "O99 0.99"}, "bader_charges_e": {"O99": -1.51, "H100": 0.6, "Si101": 3.23, "O118": -1.16, "O122": -1.47, "H123": 0.67}, "gap_eV": {"r²SCAN+rVV10": 4.41, "HSE06-D3(BJ)": 5.56}, "dipole_e_Å": -0.48}, {"state": "the surface after the step", "is": "a minimum", "lengths_Å": {"Si101–O122": 1.65, "H123–O99": 0.98, "O122–H123": 1.71}, "stiff_vibrations_per_cm": [1434, 3016, 3054, 3396, 3526], "bonded_neighbours_Å": {"O99": "H123 0.98, Si79 1.60", "Si101": "O113 1.62, O92 1.65, O122 1.65, C104 1.84", "O122": "H124 0.98, Si101 1.65", "H123": "O99 0.98"}, "bader_charges_e": {"O99": -1.51, "Si101": 3.23, "O122": -1.48, "H123": 0.66}, "gap_eV": {"r²SCAN+rVV10": 5.42, "HSE06-D3(BJ)": 6.45}, "band_edges_from_the_vacuum_eV": {"r²SCAN+rVV10": {"highest_filled": -7.2, "lowest_empty": -1.77}, "HSE06-D3(BJ)": {"highest_filled": -8.01, "lowest_empty": -1.56}}, "dipole_e_Å": -0.39}, {"state": "the leaving gas", "is": "a molecule of CH₄O", "lengths_Å": {"H100–O118": 0.96}, "stiff_vibrations_per_cm": [1376, 1474, 1494, 1508, 2989, 3035, 3115, 3832], "bonded_neighbours_Å": {"H100": "O118 0.96", "O118": "H100 0.96, C117 1.42"}, "bader_charges_e": {"H100": 0.56, "O118": -1.11}, "homo_lumo_gap_eV": {"r²SCAN+rVV10": 6.43, "HSE06-D3(BJ)": 7.07}}]}, "structures": {"about": "Positions in Å of the reacting groups and the atoms that hold them, with the vacuum along +z. The slab is periodic in its plane, so two bonded atoms may be printed a cell apart. The minima and saddles are r²SCAN+rVV10's.", "the path's start": "Si79 11.25 6.47 14.88; O92 11.15 1.02 15.80; O99 11.38 5.16 15.82; H100 11.96 4.39 15.62; Si101 12.53 1.58 16.45; C104 12.24 1.99 18.23; O113 13.68 0.47 16.17; C117 14.30 3.39 15.61; O118 12.93 2.97 15.61; H119 14.34 4.44 15.33; H120 14.75 3.28 16.61; H121 14.87 2.80 14.89; O122 9.47 4.48 17.71; H123 10.27 4.60 17.16; H124 9.20 3.56 17.57", "the saddle": "Si79 11.24 6.54 14.90; O92 11.22 0.77 15.77; O99 11.48 5.31 15.89; H100 12.50 4.25 15.95; Si101 11.98 1.94 16.69; C104 11.54 1.99 18.51; O113 13.48 1.15 16.71; C117 14.39 3.44 15.86; O118 12.96 3.34 16.06; H119 14.59 4.46 15.55; H120 14.91 3.20 16.78; H121 14.69 2.74 15.08; O122 10.64 3.13 16.22; H123 10.87 4.34 16.05; H124 9.74 2.88 16.46", "the path's end": "Si79 11.25 6.62 14.93; O92 11.24 0.70 15.74; O99 11.55 5.53 16.06; H100 13.05 5.22 17.18; Si101 11.87 2.03 16.47; C104 12.51 1.63 18.15; O113 12.99 2.70 15.50; C117 14.90 5.74 16.95; O118 13.89 5.02 17.63; H119 14.74 6.82 17.00; H120 15.85 5.52 17.44; H121 14.98 5.45 15.90; O122 10.65 3.15 16.50; H123 11.10 4.65 16.14; H124 9.72 2.88 16.52"}, "run_times": ["search for the lowest product with the learned potential PET-MAD and D3(BJ), 2 runs (124 to 127 atoms): 572 to 942 s each on 16 vCPUs (AMD EPYC, Intel Xeon).", "first guesses at the step's saddles with the learned potential PET-MAD and D3(BJ), 2 runs (124 to 127 atoms): 352 to 817 s each on 16 vCPUs (AMD EPYC, Intel Xeon).", "relaxations with a learned potential, and not DFT, 3 runs (118 to 124 atoms): 28 to 71 s each on one shared H100.", "checks of the proposed structures with the learned potential PET-MAD and D3(BJ), 3 runs (124 to 127 atoms): 92 to 653 s each on 8 vCPUs (AMD EPYC, Intel Xeon).", "r²SCAN+rVV10 relaxation in our DFT code, with the learned potential PET-MAD choosing the steps, 15 runs (101 to 124 atoms): 30 to 190 s each on 16 vCPUs (AMD EPYC, Intel Xeon).", "r²SCAN+rVV10 single point in our DFT code, with a search for lower electronic states, 18 runs (101 to 124 atoms): 40 to 108 s each on 16 vCPUs (AMD EPYC, Intel Xeon).", "r²SCAN+rVV10 relaxation of a molecule in our DFT code, with the learned potential PET-MAD choosing the steps, 4 runs (3 to 26 atoms): 12 to 72 s each on 8 vCPUs (AMD EPYC, Intel Xeon).", "r²SCAN+rVV10 single point of a molecule in our DFT code, with a search for lower electronic states, 4 runs (3 to 26 atoms): 15 to 53 s each on 8 vCPUs (AMD EPYC, Intel Xeon).", "search for the step's paths with the learned potential PET-MAD and D3(BJ) (124 atoms): 8,003 s on 16 vCPUs (AMD EPYC).", "searches for saddles and their ends with a learned potential, and not DFT, 3 runs (124 atoms): 52 to 122 s each on one shared H100.", "turning groups about their bonds, with no energies: 3 s on 4 vCPUs (AMD EPYC).", "r²SCAN+rVV10 search for saddles and their ends in our DFT code, with the learned potential PET-MAD choosing the steps (124 atoms): 1,416 s on 16 vCPUs (Intel Xeon).", "rev-vdW-DF2 single point in our DFT code, with a search for lower electronic states, 2 runs (118 to 121 atoms): 47 to 88 s each on 16 vCPUs (AMD EPYC).", "RPBE single point in our DFT code, with a search for lower electronic states, 2 runs (118 to 121 atoms): 41 to 59 s each on 16 vCPUs (AMD EPYC).", "HSE06-D3(BJ) single point in our DFT code, with a search for lower electronic states, 2 runs (118 to 121 atoms): 12 to 13 s each on one H200.", "ωB97M-V single point in our DFT code, with a search for lower electronic states, 2 runs (118 to 121 atoms): 28 to 29 s each on one H200.", "rev-vdW-DF2 single point of a molecule in our DFT code, with a search for lower electronic states, 2 runs (3 to 6 atoms): 11 to 21 s each on 8 vCPUs (AMD EPYC).", "RPBE single point of a molecule in our DFT code, with a search for lower electronic states, 2 runs (3 to 6 atoms): 6 to 14 s each on 8 vCPUs (AMD EPYC).", "HSE06-D3(BJ) single point of a molecule in our DFT code, with a search for lower electronic states, 2 runs (3 to 6 atoms): 12 to 24 s each on 8 vCPUs (AMD EPYC).", "ωB97M-V single point of a molecule in our DFT code, with a search for lower electronic states, 2 runs (3 to 6 atoms): 34 to 77 s each on 8 vCPUs (AMD EPYC, Intel Xeon).", "rev-vdW-DF2 single points on 4 structures in our DFT code, with a search for lower electronic states (124 atoms): 259 s on 16 vCPUs (AMD EPYC).", "RPBE single points on 4 structures in our DFT code, with a search for lower electronic states (124 atoms): 145 s on 16 vCPUs (AMD EPYC).", "HSE06-D3(BJ) single points on 4 structures in our DFT code, with a search for lower electronic states (124 atoms): 73 s on one H200.", "ωB97M-V single points on 4 structures in our DFT code, with a search for lower electronic states (124 atoms): 88 s on one H200.", "r²SCAN+rVV10 force constants by finite differences in our DFT code, 5 runs (118 to 124 atoms): 821 to 1,193 s each on 16 vCPUs (AMD EPYC, Intel Xeon).", "r²SCAN+rVV10 force constants by finite differences in our DFT code, 2 runs (3 to 6 atoms): 35 to 141 s each on 8 vCPUs (AMD EPYC).", "single points of a molecule or a capped cluster in HSE06-D3(BJ), ωB97M-V, r²SCAN+rVV10, in a triple-zeta basis, in our DFT code, 7 runs (3 to 23 atoms): 3 to 63 s each on 8 vCPUs (AMD EPYC, Intel Xeon).", "CCSD(T) of a molecule or a capped cluster in a triple-zeta basis, with MP2 in a quadruple-zeta one, in our DFT code, 5 runs (17 to 23 atoms): 64 to 166 s each on 16 vCPUs (AMD EPYC, Intel Xeon).", "CCSD(T) of a molecule or a capped cluster in a triple-zeta basis, with MP2 in a quadruple-zeta one, in our DFT code, 2 runs (3 to 6 atoms): 4 to 5 s each on 8 vCPUs (AMD EPYC, Intel Xeon)."]}